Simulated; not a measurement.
{"series": "O replaced by 2 X (7.0 per nm², or 1 for each (1×1) cell of the unreconstructed face), on a rearranged form of bare anatase TiO₂(001)", "what_changes": "the halogen X", "about": "These values are gathered from the members' own records, and the series may have further members that aren't given here. A pair of members is compared in the methods that have both. The methods disagree on it if two put it in opposite orders, each by more than any stated margin, and it's otherwise too close to tell if one is within that margin. Signs are counted likewise. A percentage is null where the mean size is within the margin. Agreement between methods doesn't show that they're right.", "quantities": [{"quantity": "the mean energy of O(surface) + 2 HX(g) → 2 X(surface) + H₂O(g), in eV", "methods_and_checks": ["r²SCAN+rVV10, on the lowest structures that a search on learned potentials and DFT's relaxations found. A mean or a change counts from the starting surface. RPBE, rev-vdW-DF2 and HSE06 are single points on the r²SCAN+rVV10 structures and lattice, and of those only rev-vdW-DF2 has dispersion. The cell keeps the untreated lattice, so a modified layer can be strained. Energies have no zero-point, thermal or spin–orbit terms, and none is a barrier. These values haven't been checked against measurements. The starting surface is a rearranged form, which a search with nothing added found below the surface as it was first made."], "members": [{"member": "F", "note": "Back bonds broken in the cell, besides those of the atoms that were exchanged: 0. Added atoms that lie beneath a neighbour: 3. Atoms other than H, N, O, S and halogens that lie over 1.2 Å from the starting places that they best match: 2 Ti (up to 2.5 Å). New bonds among the surface's own atoms: 4 Ti–O.", "r²SCAN+rVV10": -1.86, "RPBE": -1.15, "rev-vdW-DF2": -1.57, "HSE06": -1.53}, {"member": "Cl", "note": "Back bonds broken in the cell, besides those of the atoms that were exchanged: 3. Added atoms that lie beneath a neighbour: 1. Atoms other than H, N, O, S and halogens that lie over 1.2 Å from the starting places that they best match: 4 Ti (up to 6.0 Å; 3 lifted by over 1.5 Å, and at most 5.1). New bonds among the surface's own atoms: 4 Ti–O.", "r²SCAN+rVV10": -0.86, "RPBE": -0.41, "rev-vdW-DF2": -0.76, "HSE06": -0.64}, {"member": "Br", "note": "Back bonds broken in the cell, besides those of the atoms that were exchanged: 0. Added atoms that lie beneath a neighbour: 3. Atoms other than H, N, O, S and halogens that lie over 1.2 Å from the starting places that they best match: 3 Ti (up to 5.4 Å; 3 lifted by over 1.5 Å, and at most 5.3). At least one group is held only by a long bond or hydrogen bond, which the counts of bonds, here and in the removals, can leave out.", "r²SCAN+rVV10": -0.93, "RPBE": -0.39, "rev-vdW-DF2": -0.81, "HSE06": -0.65}], "agreement": {"margin": 0.03, "all methods": {"on_each_member's_sign": {"agree": 3, "disagree": 0}, "on_each_pair's_order": {"agree": 2, "disagree": 0, "too_close_to_tell": 1}}, "RPBE against r²SCAN+rVV10": {"on_each_member's_sign": {"agree": 3, "disagree": 0}, "on_each_pair's_order": {"agree": 2, "disagree": 0, "too_close_to_tell": 1}, "mean_difference": 0.567, "mean_absolute_difference_as_percent_of_the_mean_size": 46.6, "mean_absolute_difference_in_changes_between_members_as_percent_of_their_mean_size": 26.0}, "rev-vdW-DF2 against r²SCAN+rVV10": {"on_each_member's_sign": {"agree": 3, "disagree": 0}, "on_each_pair's_order": {"agree": 3, "disagree": 0}, "mean_difference": 0.17, "mean_absolute_difference_as_percent_of_the_mean_size": 14.0, "mean_absolute_difference_in_changes_between_members_as_percent_of_their_mean_size": 19.0}, "HSE06 against r²SCAN+rVV10": {"on_each_member's_sign": {"agree": 3, "disagree": 0}, "on_each_pair's_order": {"agree": 2, "disagree": 0, "too_close_to_tell": 1}, "mean_difference": 0.277, "mean_absolute_difference_as_percent_of_the_mean_size": 22.7, "mean_absolute_difference_in_changes_between_members_as_percent_of_their_mean_size": 11.0}}}, {"quantity": "the rise of the vacuum level over the slab's inside, in eV", "methods_and_checks": ["r²SCAN+rVV10, on the lowest structures that a search on learned potentials and DFT's relaxations found. A mean or a change counts from the starting surface. RPBE, rev-vdW-DF2 and HSE06 are single points on the r²SCAN+rVV10 structures and lattice, and of those only rev-vdW-DF2 has dispersion. The cell keeps the untreated lattice, so a modified layer can be strained. Energies have no zero-point, thermal or spin–orbit terms, and none is a barrier. These values haven't been checked against measurements. The starting surface is a rearranged form, which a search with nothing added found below the surface as it was first made. A rebuilt layer's shift of levels depends on the structure that its search ended in, which all the methods share. In 76 such layers a second search moved it by a mean 22% (0.24 eV) in r²SCAN+rVV10, and by up to 2 eV, with a change of sign. It moved 78 plain overlayers' shifts by a mean 4%, and seven of those by 0.05 to 0.5 eV."], "members": [{"member": "F", "r²SCAN+rVV10": 1.83, "RPBE": 1.74, "rev-vdW-DF2": 1.7, "HSE06": 1.99}, {"member": "Cl", "r²SCAN+rVV10": 1.53, "RPBE": 1.54, "rev-vdW-DF2": 1.38, "HSE06": 1.57}, {"member": "Br", "r²SCAN+rVV10": 0.55, "RPBE": 0.52, "rev-vdW-DF2": 0.38, "HSE06": 0.6}], "agreement": {"margin": 0.03, "all methods": {"on_each_member's_sign": {"agree": 3, "disagree": 0}, "on_each_pair's_order": {"agree": 3, "disagree": 0}}, "RPBE against r²SCAN+rVV10": {"on_each_member's_sign": {"agree": 3, "disagree": 0}, "on_each_pair's_order": {"agree": 3, "disagree": 0}, "mean_difference": -0.0367, "mean_absolute_difference_as_percent_of_the_mean_size": 3.3, "mean_absolute_difference_in_changes_between_members_as_percent_of_their_mean_size": 7.8}, "rev-vdW-DF2 against r²SCAN+rVV10": {"on_each_member's_sign": {"agree": 3, "disagree": 0}, "on_each_pair's_order": {"agree": 3, "disagree": 0}, "mean_difference": -0.15, "mean_absolute_difference_as_percent_of_the_mean_size": 11.5, "mean_absolute_difference_in_changes_between_members_as_percent_of_their_mean_size": 3.1}, "HSE06 against r²SCAN+rVV10": {"on_each_member's_sign": {"agree": 3, "disagree": 0}, "on_each_pair's_order": {"agree": 3, "disagree": 0}, "mean_difference": 0.0833, "mean_absolute_difference_as_percent_of_the_mean_size": 6.4, "mean_absolute_difference_in_changes_between_members_as_percent_of_their_mean_size": 9.4}}}, {"quantity": "the energy to take off TiX₄(g), in eV", "methods_and_checks": ["r²SCAN+rVV10. Each value is one local removal from the lowest structure that a search found, with ligands from within 5 Å. What stays behind was only relaxed, so a value is an upper bound, and can jump by several eV between members with the atom that was within reach and how well its hole heals. All the methods share those structures, so their agreement doesn't make such a jump a trend in etching. None has been checked against a measurement. RPBE, rev-vdW-DF2 and HSE06 are single points on the r²SCAN+rVV10 structures and lattice, and of those only rev-vdW-DF2 has dispersion. The cell keeps the untreated lattice, so a modified layer can be strained. Energies have no zero-point, thermal or spin–orbit terms, and none is a barrier."], "members": [{"member": "F", "note": "Bonds cut: 2 Ti–O and 4 Ti–F. It had 4 of its 4 ligands already.", "r²SCAN+rVV10": 4.03, "RPBE": 0.97, "rev-vdW-DF2": 3.1, "HSE06": 2.76}, {"member": "Cl", "note": "Bonds cut: 1 Ti–O and 2 Ti–Cl. It had 3 of its 4 ligands, and took 1 from other atoms.", "r²SCAN+rVV10": 1.83, "RPBE": 0.31, "rev-vdW-DF2": 1.64, "HSE06": 0.96}, {"member": "Br", "note": "Bonds cut: none. It had 4 of its 4 ligands already.", "r²SCAN+rVV10": 0.74, "RPBE": -0.48, "rev-vdW-DF2": 0.62, "HSE06": -0.02}], "agreement": {"margin": 0.03, "all methods": {"on_each_member's_sign": {"agree": 2, "disagree": 1}, "on_each_pair's_order": {"agree": 3, "disagree": 0}}, "RPBE against r²SCAN+rVV10": {"on_each_member's_sign": {"agree": 2, "disagree": 1}, "on_each_pair's_order": {"agree": 3, "disagree": 0}, "mean_difference": -1.93, "mean_absolute_difference_as_percent_of_the_mean_size": 87.9, "mean_absolute_difference_in_changes_between_members_as_percent_of_their_mean_size": 55.9}, "rev-vdW-DF2 against r²SCAN+rVV10": {"on_each_member's_sign": {"agree": 3, "disagree": 0}, "on_each_pair's_order": {"agree": 3, "disagree": 0}, "mean_difference": -0.413, "mean_absolute_difference_as_percent_of_the_mean_size": 18.8, "mean_absolute_difference_in_changes_between_members_as_percent_of_their_mean_size": 24.6}, "HSE06 against r²SCAN+rVV10": {"on_each_member's_sign": {"agree": 2, "disagree": 0, "too_close_to_tell": 1}, "on_each_pair's_order": {"agree": 3, "disagree": 0}, "mean_difference": -0.967, "mean_absolute_difference_as_percent_of_the_mean_size": 43.9, "mean_absolute_difference_in_changes_between_members_as_percent_of_their_mean_size": 15.5}}}]}